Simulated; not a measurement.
{"formula": "Y2FeIr4B4", "space_group": "Fmmm", "property": "electric field gradients and quadrupole couplings", "method": {"name": "r²SCAN", "program": "dft", "known_error": "These runs use's own PAW data, which differ from the ground state's."}, "notes": ["The gradients are for atoms at rest. Vzz is the tensor's principal value of largest size. A coupling is the size of eQVzz/h, for the isotope's tabulated quadrupole moment Q (Stone, IAEA, INDC(NDS)-0833, 2021). A site's number counts its element's sites in the structure's order.", "Spin–orbit coupling is left out, which can move the gradients at and beside Ir. In our tests it moved some heavy elements' by next to nothing, and Bi's in Bi₂Se₃ by over half.", "The remaining notes are on the crystal's structure and ground state.", "r²SCAN puts the magnetic metals Cr, Fe and Co too low in energy beside many of their compounds, so one that has been made can seem unstable, most of all where that element is among its competing phases."], "caution": "Some of these results are doubtful; see the notes after them.", "values": {"sites": {"Y": {"Vzz_1e21_V_per_m2": -8.35, "asymmetry": 0.81}, "Fe": {"Vzz_1e21_V_per_m2": -3.94, "asymmetry": 0.11}, "Ir1": {"Vzz_1e21_V_per_m2": -11.4, "asymmetry": 0.41, "Vzz_axis": "at 41° to its shortest bond (to B)", "isotope": "191Ir", "quadrupole_coupling_size_MHz": 224, "highest_NQR_line_MHz": 115}, "Ir2": {"Vzz_1e21_V_per_m2": 25.5, "asymmetry": 0.57, "Vzz_axis": "along b", "isotope": "191Ir", "quadrupole_coupling_size_MHz": 503, "highest_NQR_line_MHz": 265}, "B": {"Vzz_1e21_V_per_m2": 0.87, "asymmetry": 0.82, "isotope": "11B", "quadrupole_coupling_size_MHz": 0.854, "highest_NQR_line_MHz": 0.472}}}, "structure": {"cell": {"a": 5.441, "b": 9.385, "c": 11.331}, "sites": [["Y", "8i", 0, 0, 0.3627], ["Fe", "4a", 0, 0, 0], ["Ir", "8e", 0.25, 0.25, 0], ["Ir", "8f", 0.25, 0.25, 0.25], ["B", "16m", 0, 0.1478, 0.1298]], "relaxed_in": "r²SCAN", "starting_structure": "a calculated one from the Open Quantum Materials Database"}, "ground_state": {"method": "r²SCAN", "program": "dft", "energy_above_hull_meV_per_atom": 54, "magnetic_order": "none"}, "notes_on_the_results": {"notes": ["By Löwdin's projections in the DFT code, Ir1's d orbitals hold 7.86 electrons, and dxy + dx²−y² − (dxz + dyz)/2 − dz² is +0.21, with z along the axis of Vzz; Ir2's d orbitals hold 7.86 electrons, and dxy + dx²−y² − (dxz + dyz)/2 − dz² is −0.29, with z along the axis of Vzz. These counts move charge from anions to cations, so they compare only between sites with like neighbours, and to about 0.03 electron. A positive imbalance makes Vzz more positive, but uneven p orbitals, which aren't counted, often outweigh it.", "The gradient at Ir1 and Ir2 is less sure than the known error says.", "At Y, Fe and B, a coarser mesh of k-points may change the gradient by up to a quarter, or by 0.04 × 10²¹ V/m² where it is small.", "Where the asymmetry is near 1, Vzz's sign and axis say little."]}, "run_times": {"this_property": ["r²SCAN single point with electric field gradients (11 atoms, 1,372 k-points): 66 s on 4 vCPUs (Intel Xeon).", "r²SCAN single point with electric field gradients on a coarser k-mesh as a check (11 atoms, 9×9×9 k-mesh): 45 s on 4 vCPUs (Intel Xeon).", "r²SCAN single point (11 atoms, 9×9×9 k-mesh): 13 s on 16 vCPUs (AMD EPYC).", "Together these used 11 vCPU-minutes."]}}